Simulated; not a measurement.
{"material": "amorphous Y₂O₃", "defect": "N in place of O", "method": "These results are calculated by density functional theory, in the hybrid HSE06 unless a key names another functional. The film is modelled by 6 periodic cells, with no surface, which were chosen from 12 for a low energy and a wide gap. First the learned potential PET-MAD-S 1.6 quenched them from the melt at about 600 K/ps, with springs to keep hot anions from pairing. r²SCAN then aged each by keeping whichever of over 100 local disturbances lowered it, and r²SCAN+rVV10 relaxed it to zero stress. Plain r²SCAN then relaxed its atoms once more. Each site is a random O atom of a cell. The film only relaxes about the defect, and isn't melted or annealed with it, so an impurity that was there during growth may be bonded otherwise. Our plane-wave PAW DFT code relaxed each charge at fixed volume and spin, first in r²SCAN (500 eV) from distorted starts and from the neighbouring charges' structures, and then in HSE06 (450 eV) from the best of those, at the k-point (¼, ¼, ¼), with Γ too for the band edges. Spin–orbit coupling and zero-point motion are left out. Charged cells have Kumagai and Oba's correction, and vertical levels that of Gake et al., both in our own code, with the film's dielectric constants from perturbation theory in r²SCAN, at Γ in one to three of its cells.", "known_error": "In our tests, mostly on vacancies, H and main-group guests in oxides and nitrides, a site's thermodynamic level in HSE06 moved by 0.05 eV in VASP at the same structures (root mean square), by 0.2 in a cell four times as large, and by 0.2 with 60% more starts, which moved a mean of six sites by 0.1. Most hardly moved, and a few by 1 eV or more. Those starts moved HSE06's vertical levels by 0.4 eV, and formation energies in both HSE06 and r²SCAN by 0.2, apart from two sites in Si₃N₄. Where we compared them, HSE06's gaps of such cells lay from about 1.5 eV under measured ones (SiO₂ and AlN) to about 1 over (Nb₂O₅), so whether a level near an edge is in a real film's gap isn't settled.", "check_against_measurements": "In HSE06, eleven vertical levels in amorphous oxides were 0.9 eV from measured absorption, photoemission and detrapping energies (root mean square), which misses our bar of 0.6, though an absorption also has the attraction that these leave out. The error in a change was 1.2 eV, against 2.1 for predicting none. HSE06's thermodynamic levels in two silicate glasses failed against redox potentials in melts: under 80% of pairs were in order, and changes were worse than predicting none. A melt compensates each charge and these cells don't, and the errors follow the defect's charge, by about 1 eV for each unit.", "definitions": "A level is the Fermi level at which two relaxed charges are equal in energy, whatever barrier lies between them. A vertical level keeps the atoms of its first charge, and has no attraction between electron and hole. Each method's edges are its own highest filled and lowest empty levels of the same cell with nothing added. They can be tail states, and they and the film's own traps can lie on the miscoordinated atoms that a fast quench leaves. U is the level at which a charge gains an electron less that at which it loses one. It is given only at sites where every carrier is on or beside the defect, so its mean needn't be the difference of the mean levels. A carrier counts as spread if under about half of it lies in a sphere of 15 atoms' volume. So small a cell can't hold a shallow, hydrogen-like state. A state with no unpaired electron is spin-restricted. Each method has its own state of each charge, which is the lowest that it found, except that one with a spread carrier has to be 0.7 eV lower to count, and one with a carrier trapped elsewhere 0.5 eV. Charges that weren't tried can be lower, as the film itself can trap further carriers. A bond is any contact within 0.45 Å of the covalent radii's sum that no third atom bridges at over 80°. Formation energies have the Fermi level at the method's own valence edge, and exchange atoms with N₂ molecules and O₂ molecules. They leave out what the glass itself gained, where undoing the defect shows a gain. An atom's spin or share is that in its Voronoi cell.", "charges_tried": ["+1", "0", "−1"], "site": "1 of 6", "place_angstrom": [6.59, 8.0, 6.32], "bonds_of_the_O_that_was_there_in_r2scan": "Y at 2.26, Y at 2.32, Y at 2.32, Y at 2.40 Å", "the_host_cells_atoms_by_number_of_bonds_in_r2scan": {"O": {"3": 5, "4": 50, "5": 8}, "Y": {"5": 7, "6": 25, "7": 10}}, "structure_before_relaxing_made_from_the_r2scan_host": {"lattice_angstrom": [[11.447, -0.63, -0.244], [-0.638, 11.466, -0.022], [-0.244, -0.023, 11.673]], "positions_angstrom": {"O1": [-1.3, 8.05, 9.41], "O2": [4.0, 6.81, 1.07], "O3": [8.8, 2.86, 5.85], "O4": [5.78, 7.63, 10.73], "O5": [1.81, 8.59, 10.9], "O6": [0.43, 0.44, 5.36], "O7": [6.65, 5.48, 5.06], "O8": [5.07, 10.52, 9.45], "O9": [8.83, 3.55, 8.6], "O10": [-0.7, 9.16, 1.56], "O11": [3.19, 5.46, 10.07], "O12": [2.24, 10.98, 5.9], "O13": [8.28, -0.29, 6.14], "O14": [6.26, 0.09, 3.66], "O15": [3.52, 0.38, 0.17], "O16": [0.03, 3.44, 5.48], "O17": [-0.06, -0.43, 8.0], "O18": [3.64, 8.21, 5.31], "O19": [1.57, 3.21, 3.0], "O20": [1.84, 8.87, 2.62], "O21": [0.8, 0.23, 2.47], "O22": [4.72, 2.77, 2.0], "O23": [3.01, 5.08, 6.77], "O24": [7.94, 8.95, 0.89], "O25": [8.37, 0.71, 9.54], "O26": [5.53, 4.9, 7.53], "O27": [2.99, 2.26, 8.83], "O28": [9.39, 0.52, 3.33], "O29": [6.64, 1.1, 11.92], "O30": [5.51, 8.12, 3.34], "O31": [0.7, 2.22, -0.08], "O32": [1.08, 6.11, 1.84], "O33": [-0.35, 8.97, 4.67], "O34": [5.81, 2.56, 5.43], "O35": [0.27, 5.18, 10.81], "O36": [4.89, 10.85, 6.35], "O37": [9.27, 5.97, 3.02], "O38": [9.59, -0.06, 0.45], "O39": [6.35, 5.49, 1.85], "O40": [11.61, 1.63, 8.48], "O41": [9.11, 3.28, -0.02], "O42": [0.09, 5.55, 8.01], "O43": [2.23, 10.83, 8.69], "O44": [5.15, 9.82, 0.6], "O45": [5.81, 1.82, 8.56], "O46": [5.98, 4.23, 10.79], "O47": [10.36, 3.0, 2.43], "O48": [-0.21, 10.53, -0.76], "O49": [1.36, 8.22, 7.58], "O50": [3.91, 5.42, 4.12], "O51": [2.92, 2.34, 5.83], "O52": [8.22, 9.22, 4.02], "O53": [7.69, 6.01, 8.68], "O54": [8.14, 9.51, 9.65], "O55": [3.49, 0.3, 3.05], "O56": [7.76, 3.11, 3.06], "O57": [9.33, 6.18, -0.13], "O58": [0.42, 6.11, 4.71], "O59": [4.09, 7.62, 8.34], "O60": [9.28, 5.51, 5.91], "O61": [2.62, 3.92, 0.46], "O62": [9.37, 8.07, 6.42], "Y63": [1.16, 10.48, 4.11], "Y64": [1.22, 10.2, 0.86], "Y65": [7.77, 1.39, 4.68], "Y66": [0.34, 4.14, 1.16], "Y67": [1.62, 0.89, 7.28], "Y68": [4.86, 6.48, 6.02], "Y69": [3.28, 9.46, 7.07], "Y70": [6.36, 11.52, 7.91], "Y71": [11.13, 6.74, 6.16], "Y72": [5.57, 5.92, 9.46], "Y73": [9.8, 5.29, 9.64], "Y74": [4.41, 0.82, 4.96], "Y75": [7.59, 4.46, 6.9], "Y76": [2.62, 1.95, 1.62], "Y77": [8.35, 4.93, 1.28], "Y78": [1.99, 4.41, 4.89], "Y79": [5.32, 0.27, 1.66], "Y80": [4.69, 4.58, 0.61], "Y81": [-2.12, 10.66, 2.46], "Y82": [8.75, 1.7, 1.48], "Y83": [0.02, 1.93, 3.84], "Y84": [0.39, 9.52, 9.13], "Y85": [10.55, 3.02, 7.24], "Y86": [8.13, 7.09, 4.72], "Y87": [9.85, 4.14, 4.25], "Y88": [2.1, 6.53, 0.02], "Y89": [10.53, 0.22, 10.05], "Y90": [3.43, 7.42, 3.22], "Y91": [7.4, 2.61, 10.11], "Y92": [9.57, 10.1, 5.76], "Y93": [6.12, 7.79, 1.3], "Y94": [7.08, 10.56, -0.57], "Y95": [2.21, 6.3, 8.28], "Y96": [4.32, 3.16, 7.29], "Y97": [4.16, 0.7, 9.82], "Y98": [1.54, 3.42, 10.1], "Y99": [4.05, 8.82, 10.4], "Y100": [8.08, 8.0, 8.1], "Y101": [6.09, 9.63, 4.83], "Y102": [5.78, 4.07, 3.63], "Y103": [9.33, 8.27, 11.15], "Y104": [-0.12, 7.55, 2.96], "N105": [6.59, 8.0, 6.32]}}, "gap_in_hse06_ev": 5.4, "gap_in_r2scan_ev": 4.39, "levels": [{"charges": "+1/0", "above_valence_edge_in_hse06_ev": 2.14, "below_conduction_edge_in_hse06_ev": 3.27, "above_valence_edge_in_r2scan_ev": 1.3}, {"charges": "0/−1", "above_valence_edge_in_hse06_ev": 2.33, "below_conduction_edge_in_hse06_ev": 3.08, "above_valence_edge_in_r2scan_ev": 1.61}], "vertical_levels": [{"from_charge": "0", "to_charge": "+1", "above_valence_edge_in_hse06_ev": 0.52, "below_conduction_edge_in_hse06_ev": 4.89}, {"from_charge": "0", "to_charge": "−1", "above_valence_edge_in_hse06_ev": 3.58, "below_conduction_edge_in_hse06_ev": 1.83}, {"from_charge": "−1", "to_charge": "0", "above_valence_edge_in_hse06_ev": 1.16, "below_conduction_edge_in_hse06_ev": 4.24}], "u_by_charge_in_hse06_ev": {"0": 0.19}, "states_in_hse06": [{"charge": "+1", "unpaired_electrons": 0, "carriers": "on or beside the defect", "lowest_of_the_charges_tried_at_fermi_levels": "below 2.14 eV", "formation_energy_in_hse06_ev": 3.4, "formation_energy_in_r2scan_ev": 4.17, "correction_included_in_hse06_ev": 0.09, "bonds_of_the_added_N": "O at 1.54, Y at 2.29, Y at 2.36, Y at 2.51, Y at 2.83 Å", "new_bonds_between_anions": ["O62–N105 at 1.54 Å"], "other_minima": [{"uncorrected_energy_over_this_in_hse06_ev": 0.51, "unpaired_electrons": 2}], "unpaired_electrons_tried_in_either_method": [0, 2], "starts": {"HSE06": 2, "r²SCAN": 17}, "largest_force_ev_per_angstrom": 0.006, "relaxed_positions_of_atoms_that_moved_over_0.15_angstrom": {"O4": [5.93, 7.68, 10.56], "O10": [-0.62, 9.23, 1.69], "O13": [8.31, -0.09, 6.13], "O17": [-0.02, -0.63, 7.89], "O18": [3.99, 8.32, 5.29], "O20": [1.87, 8.85, 2.77], "O30": [5.74, 8.07, 3.28], "O33": [-0.48, 8.96, 4.87], "O54": [8.37, 9.61, 9.84], "O60": [9.24, 5.72, 5.82], "O62": [8.49, 8.22, 6.44], "Y75": [7.66, 4.61, 6.91], "Y86": [8.03, 7.14, 4.51], "Y90": [3.6, 7.48, 3.22], "Y100": [7.95, 7.99, 8.5], "Y103": [9.47, 8.28, 11.27], "N105": [6.95, 8.27, 6.46]}}, {"charge": "0", "unpaired_electrons": 1, "carriers": "on or beside the defect", "lowest_of_the_charges_tried_at_fermi_levels": "above 2.14 eV and below 2.33 eV", "formation_energy_in_hse06_ev": 5.54, "formation_energy_in_r2scan_ev": 5.47, "bonds_of_the_added_N": "Y at 2.35, Y at 2.36, Y at 2.46, Y at 2.58 Å", "atoms_with_most_spin": [{"atom": "N105", "spin": 0.86}], "unpaired_electrons_tried_in_either_method": [1], "starts": {"HSE06": 1, "r²SCAN": 15}, "largest_force_ev_per_angstrom": 0.014, "relaxed_positions_of_atoms_that_moved_over_0.15_angstrom": {"O46": [5.84, 4.16, 10.67], "N105": [6.58, 8.13, 6.47]}}, {"charge": "−1", "unpaired_electrons": 0, "lowest_of_the_charges_tried_at_fermi_levels": "above 2.33 eV", "formation_energy_in_hse06_ev": 7.87, "formation_energy_in_r2scan_ev": 7.08, "correction_included_in_hse06_ev": 0.09, "bonds_of_the_added_N": "Y at 2.25, Y at 2.28, Y at 2.29, Y at 2.34 Å", "unpaired_electrons_tried_in_either_method": [0], "starts": {"HSE06": 1, "r²SCAN": 9}, "largest_force_ev_per_angstrom": 0.03, "relaxed_positions_of_atoms_that_moved_over_0.15_angstrom": {"O18": [3.49, 8.07, 5.36], "O46": [5.84, 4.16, 10.67]}}]}